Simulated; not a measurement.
{"formula": "Nd2WO6", "space_group": "P2_12_12_1", "property": "Raman spectrum", "method": {"name": "harmonic modes at Γ, from force constants, Born charges and Raman tensors by perturbation theory in r²SCAN, with Placzek's formula for a powder's areas at 532 nm and 300 K, off resonance", "program": "Our DFT code, with our own scripts for the modes, their symmetries and their areas", "known_error": "In our tests on 40 insulators, half of 110 measured Raman lines were met within 1.4%, and nine in ten within 7%; the line of largest area was the one that is measured strongest in 8 of 10 crystals (whose spectra we took from memory), and no efficiency was set against a measured one."}, "notes": ["Strongest means of largest area. Widths aren't calculated, and a narrow line may stand taller.", "Only a few kinds of bond are examined in naming a mode's motion, so it may also stretch others.", "Polar modes are given at their transverse frequencies, with only the Raman area that is scattered within about 15 cm⁻¹ of those. Their longitudinal and oblique waves scatter at other frequencies, and are left out of the lines, the total and the shares.", "Our tests of these vibrations against measurement had no crystal with a partly filled 4f shell in the core.", "Stability away from Γ wasn't calculated.", "The values leave out spin–orbit coupling.", "The remaining notes are on the crystal's structure and ground state.", "Nd is calculated as trivalent, with its 4f electrons held in the core, so their moment and levels are left out. Its PAW file is pslibrary's, regenerated with an added f projector that was set by agreement with VASP.", "The gap in r²SCAN is usually too narrow, but the 4f levels that are left out, above all Pr's and Tb's, can really lie inside a wide gap, and make the real one narrower still.", "The ground state's values with spin–orbit coupling are our DFT code's without it, plus the changes that VASP finds in r²SCAN, since our DFT code can't add it with our PAW files that hold 4f electrons in the core."], "structure": {"cell": {"a": 5.394, "b": 9.315, "c": 10.202}, "sites": [["Nd", "4a", 0.0253, 0.104, 0.4626], ["Nd", "4a", 0.0301, 0.2191, 0.8693], ["W", "4a", 0.0423, 0.4957, 0.3513], ["O", "4a", 0.066, 0.8505, 0.0244], ["O", "4a", 0.1708, 0.9504, 0.2848], ["O", "4a", 0.1842, 0.636, 0.241], ["O", "4a", 0.1939, 0.6355, 0.8219], ["O", "4a", 0.2195, 0.1098, 0.0642], ["O", "4a", 0.2476, 0.4102, 0.9897]], "relaxed_in": "r²SCAN", "starting_structure": "a calculated one from the Materials Project"}, "values": {"lines_allowed_by_symmetry": 105, "strongest_line_cm-1": 818, "strongest_line_percent_of_area": 23, "strongest_line_efficiency_1e-9_per_cm_per_sr": 240, "total_efficiency_1e-9_per_cm_per_sr": 1000, "lines": [{"frequency_cm-1": 61, "symmetry": "A", "area_percent_of_strongest": "<1", "kinetic_energy_and_motion": "Nd 45%, W 39%, O 16%"}, {"frequency_cm-1": 67, "symmetry": "B1", "area_percent_of_strongest": 2, "kinetic_energy_and_motion": "Nd 59%, W 32%"}, {"frequency_cm-1": 75, "symmetry": "A", "area_percent_of_strongest": 4, "kinetic_energy_and_motion": "Nd 52%, W 36%"}, {"frequency_cm-1": 76, "symmetry": "B1", "area_percent_of_strongest": 4, "kinetic_energy_and_motion": "W 51%, Nd 35%; shifts WO₆ groups"}, {"frequency_cm-1": 78, "symmetry": "B2", "area_percent_of_strongest": "<1", "kinetic_energy_and_motion": "W 39%, Nd 39%, O 22%; shifts WO₆ groups"}, {"frequency_cm-1": 89, "symmetry": "A", "area_percent_of_strongest": 16, "kinetic_energy_and_motion": "Nd 52%, W 39%"}, {"frequency_cm-1": 92, "symmetry": "B1", "area_percent_of_strongest": 1, "kinetic_energy_and_motion": "Nd 68%, O 17%"}, {"frequency_cm-1": 97, "symmetry": "B2", "area_percent_of_strongest": "<1", "kinetic_energy_and_motion": "Nd 67%, W 24%"}, {"frequency_cm-1": 99, "symmetry": "B3", "area_percent_of_strongest": 11, "kinetic_energy_and_motion": "Nd 69%, O 25%"}, {"frequency_cm-1": 101, "symmetry": "B3", "area_percent_of_strongest": "<1", "kinetic_energy_and_motion": "Nd 78%, O 18%"}, {"frequency_cm-1": 102, "symmetry": "A", "area_percent_of_strongest": 5, "kinetic_energy_and_motion": "Nd 81%"}, {"frequency_cm-1": 104, "symmetry": "B2", "area_percent_of_strongest": "<1", "kinetic_energy_and_motion": "Nd 75%, W 16%"}, {"frequency_cm-1": 111, "symmetry": "A", "area_percent_of_strongest": 10, "kinetic_energy_and_motion": "Nd 91%"}, {"frequency_cm-1": 113, "symmetry": "B3", "area_percent_of_strongest": "<1", "kinetic_energy_and_motion": "Nd 47%, W 38%"}, {"frequency_cm-1": 115, "symmetry": "B3", "area_percent_of_strongest": 3, "kinetic_energy_and_motion": "Nd 63%, W 21%, O 16%"}, {"frequency_cm-1": 123, "symmetry": "B1", "area_percent_of_strongest": "<1", "kinetic_energy_and_motion": "Nd 81%, O 18%"}, {"frequency_cm-1": 131, "symmetry": "B2", "area_percent_of_strongest": 1, "kinetic_energy_and_motion": "Nd 49%, O 38%"}, {"frequency_cm-1": 132, "symmetry": "B3", "area_percent_of_strongest": 3, "kinetic_energy_and_motion": "W 36%, O 33%, Nd 31%"}, {"frequency_cm-1": 133, "symmetry": "A", "area_percent_of_strongest": 9, "kinetic_energy_and_motion": "O 46%, Nd 38%, W 16%"}, {"frequency_cm-1": 138, "symmetry": "A", "area_percent_of_strongest": 10, "kinetic_energy_and_motion": "Nd 76%"}, {"frequency_cm-1": 143, "symmetry": "B1", "area_percent_of_strongest": "<1", "kinetic_energy_and_motion": "O 46%, Nd 36%, W 18%"}, {"frequency_cm-1": 148, "symmetry": "B2", "area_percent_of_strongest": "<1", "kinetic_energy_and_motion": "Nd 68%, W 16%, O 16%"}, {"frequency_cm-1": 154, "symmetry": "B1", "area_percent_of_strongest": 4, "kinetic_energy_and_motion": "O 53%, Nd 40%"}, {"frequency_cm-1": 159, "symmetry": "B3", "area_percent_of_strongest": "<1", "kinetic_energy_and_motion": "Nd 66%, W 19%, O 15%"}, {"frequency_cm-1": 161, "symmetry": "A", "area_percent_of_strongest": 2, "kinetic_energy_and_motion": "O 56%, Nd 31%"}, {"frequency_cm-1": 161, "symmetry": "B3", "area_percent_of_strongest": "<1", "kinetic_energy_and_motion": "O 44%, W 30%, Nd 26%"}, {"frequency_cm-1": 169, "symmetry": "A", "area_percent_of_strongest": 2, "kinetic_energy_and_motion": "O 46%, Nd 37%, W 17%"}, {"frequency_cm-1": 169, "symmetry": "B2", "area_percent_of_strongest": "<1", "kinetic_energy_and_motion": "Nd 43%, W 33%, O 24%"}, {"frequency_cm-1": 171, "symmetry": "B3", "area_percent_of_strongest": 1, "kinetic_energy_and_motion": "Nd 72%"}, {"frequency_cm-1": 173, "symmetry": "B1", "area_percent_of_strongest": "<1", "kinetic_energy_and_motion": "O 47%, Nd 40%"}, {"frequency_cm-1": 174, "symmetry": "B2", "area_percent_of_strongest": "<1", "kinetic_energy_and_motion": "Nd 81%"}, {"frequency_cm-1": 182, "symmetry": "B1", "area_percent_of_strongest": 3, "kinetic_energy_and_motion": "Nd 58%, W 25%, O 16%"}, {"frequency_cm-1": 182, "symmetry": "B2", "area_percent_of_strongest": 4, "kinetic_energy_and_motion": "O 60%, Nd 29%"}, {"frequency_cm-1": 186, "symmetry": "B2", "area_percent_of_strongest": 3, "kinetic_energy_and_motion": "Nd 61%, O 23%, W 16%"}, {"frequency_cm-1": 187, "symmetry": "B1", "area_percent_of_strongest": "<1", "kinetic_energy_and_motion": "Nd 78%, O 17%"}, {"frequency_cm-1": 195, "symmetry": "A", "area_percent_of_strongest": 5, "kinetic_energy_and_motion": "O 42%, Nd 37%, W 21%"}, {"frequency_cm-1": 204, "symmetry": "B3", "area_percent_of_strongest": "<1", "kinetic_energy_and_motion": "Nd 64%, W 22%"}, {"frequency_cm-1": 217, "symmetry": "B3", "area_percent_of_strongest": "<1", "kinetic_energy_and_motion": "O 83%"}, {"frequency_cm-1": 229, "symmetry": "A", "area_percent_of_strongest": 3, "kinetic_energy_and_motion": "O 64%, Nd 22%"}, {"frequency_cm-1": 232, "symmetry": "B1", "area_percent_of_strongest": 5, "kinetic_energy_and_motion": "O 78%"}, {"frequency_cm-1": 237, "symmetry": "A", "area_percent_of_strongest": 3, "kinetic_energy_and_motion": "O 52%, W 28%, Nd 20%"}, {"frequency_cm-1": 242, "symmetry": "B2", "area_percent_of_strongest": 1, "kinetic_energy_and_motion": "O 74%"}, {"frequency_cm-1": 247, "symmetry": "B3", "area_percent_of_strongest": "<1", "kinetic_energy_and_motion": "O 75%, W 20%"}, {"frequency_cm-1": 248, "symmetry": "B2", "area_percent_of_strongest": 2, "kinetic_energy_and_motion": "O 70%, W 22%"}, {"frequency_cm-1": 253, "symmetry": "B1", "area_percent_of_strongest": "<1", "kinetic_energy_and_motion": "O 68%, W 18%"}, {"frequency_cm-1": 280, "symmetry": "B1", "area_percent_of_strongest": "<1", "kinetic_energy_and_motion": "O 69%, W 22%; bends WO₆ groups"}, {"frequency_cm-1": 280, "symmetry": "B2", "area_percent_of_strongest": 1, "kinetic_energy_and_motion": "O 83%; bends WO₆ groups"}, {"frequency_cm-1": 283, "symmetry": "B3", "area_percent_of_strongest": 2, "kinetic_energy_and_motion": "O 91%; bends WO₆ groups"}, {"frequency_cm-1": 285, "symmetry": "A", "area_percent_of_strongest": "<1", "kinetic_energy_and_motion": "O 93%; bends WO₆ groups"}, {"frequency_cm-1": 289, "symmetry": "A", "area_percent_of_strongest": 3, "kinetic_energy_and_motion": "O 88%; bends WO₆ groups"}, {"frequency_cm-1": 292, "symmetry": "B1", "area_percent_of_strongest": "<1", "kinetic_energy_and_motion": "O 94%; bends WO₆ groups"}, {"frequency_cm-1": 293, "symmetry": "B3", "area_percent_of_strongest": "<1", "kinetic_energy_and_motion": "O 86%; bends WO₆ groups"}, {"frequency_cm-1": 294, "symmetry": "B2", "area_percent_of_strongest": "<1", "kinetic_energy_and_motion": "O 97%; bends WO₆ groups"}, {"frequency_cm-1": 316, "symmetry": "B2", "area_percent_of_strongest": 6, "kinetic_energy_and_motion": "O 99%; bends WO₆ groups"}, {"frequency_cm-1": 324, "symmetry": "B1", "area_percent_of_strongest": 9, "kinetic_energy_and_motion": "O 95%; bends WO₆ groups"}, {"frequency_cm-1": 329, "symmetry": "B3", "area_percent_of_strongest": 2, "kinetic_energy_and_motion": "O 98%; bends WO₆ groups"}, {"frequency_cm-1": 330, "symmetry": "A", "area_percent_of_strongest": 5, "kinetic_energy_and_motion": "O 98%; bends WO₆ groups"}, {"frequency_cm-1": 340, "symmetry": "B2", "area_percent_of_strongest": 3, "kinetic_energy_and_motion": "O 91%; bends WO₆ groups"}, {"frequency_cm-1": 348, "symmetry": "B3", "area_percent_of_strongest": "<1", "kinetic_energy_and_motion": "O 95%; stretches Nd–O"}, {"frequency_cm-1": 350, "symmetry": "B1", "area_percent_of_strongest": "<1", "kinetic_energy_and_motion": "O 79%, W 19%; bends WO₆ groups"}, {"frequency_cm-1": 351, "symmetry": "A", "area_percent_of_strongest": 8, "kinetic_energy_and_motion": "O 91%; bends WO₆ groups"}, {"frequency_cm-1": 366, "symmetry": "A", "area_percent_of_strongest": 3, "kinetic_energy_and_motion": "O 91%; bends WO₆ groups"}, {"frequency_cm-1": 367, "symmetry": "B2", "area_percent_of_strongest": 1, "kinetic_energy_and_motion": "O 94%; bends WO₆ groups"}, {"frequency_cm-1": 367, "symmetry": "B1", "area_percent_of_strongest": "<1", "kinetic_energy_and_motion": "O 88%; bends WO₆ groups"}, {"frequency_cm-1": 381, "symmetry": "A", "area_percent_of_strongest": 9, "kinetic_energy_and_motion": "O 85%; bends WO₆ groups"}, {"frequency_cm-1": 386, "symmetry": "B3", "area_percent_of_strongest": 8, "kinetic_energy_and_motion": "O 98%; bends WO₆ groups"}, {"frequency_cm-1": 413, "symmetry": "B1", "area_percent_of_strongest": "<1", "kinetic_energy_and_motion": "O 96%; bends WO₆ groups"}, {"frequency_cm-1": 426, "symmetry": "B2", "area_percent_of_strongest": "<1", "kinetic_energy_and_motion": "O 93%; bends WO₆ groups"}, {"frequency_cm-1": 432, "symmetry": "B3", "area_percent_of_strongest": "<1", "kinetic_energy_and_motion": "O 94%; bends WO₆ groups"}, {"frequency_cm-1": 440, "symmetry": "B1", "area_percent_of_strongest": 2, "kinetic_energy_and_motion": "O 94%; bends WO₆ groups"}, {"frequency_cm-1": 449, "symmetry": "A", "area_percent_of_strongest": 8, "kinetic_energy_and_motion": "O 98%"}, {"frequency_cm-1": 462, "symmetry": "B3", "area_percent_of_strongest": "<1", "kinetic_energy_and_motion": "O 97%; bends WO₆ groups"}, {"frequency_cm-1": 465, "symmetry": "B2", "area_percent_of_strongest": "<1", "kinetic_energy_and_motion": "O 96%; bends WO₆ groups"}, {"frequency_cm-1": 485, "symmetry": "A", "area_percent_of_strongest": 16, "kinetic_energy_and_motion": "O 97%; bends WO₆ groups"}, {"frequency_cm-1": 493, "symmetry": "B2", "area_percent_of_strongest": 3, "kinetic_energy_and_motion": "O 97%; bends WO₆ groups"}, {"frequency_cm-1": 494, "symmetry": "B1", "area_percent_of_strongest": 1, "kinetic_energy_and_motion": "O 99%; stretches Nd–O"}, {"frequency_cm-1": 498, "symmetry": "B3", "area_percent_of_strongest": "<1", "kinetic_energy_and_motion": "O 98%"}, {"frequency_cm-1": 505, "symmetry": "A", "area_percent_of_strongest": 9, "kinetic_energy_and_motion": "O 99%; bends WO₆ groups"}, {"frequency_cm-1": 511, "symmetry": "B3", "area_percent_of_strongest": 3, "kinetic_energy_and_motion": "O 99%; bends WO₆ groups"}, {"frequency_cm-1": 528, "symmetry": "B1", "area_percent_of_strongest": 6, "kinetic_energy_and_motion": "O 99%; bends WO₆ groups"}, {"frequency_cm-1": 534, "symmetry": "B3", "area_percent_of_strongest": 12, "kinetic_energy_and_motion": "O 98%; bends WO₆ groups"}, {"frequency_cm-1": 537, "symmetry": "A", "area_percent_of_strongest": 18, "kinetic_energy_and_motion": "O 99%; bends WO₆ groups"}, {"frequency_cm-1": 546, "symmetry": "B2", "area_percent_of_strongest": 1, "kinetic_energy_and_motion": "O 97%; stretches W–O antisymmetrically"}, {"frequency_cm-1": 550, "symmetry": "B2", "area_percent_of_strongest": 2, "kinetic_energy_and_motion": "O 99%; bends WO₆ groups"}, {"frequency_cm-1": 552, "symmetry": "B1", "area_percent_of_strongest": 2, "kinetic_energy_and_motion": "O 99%; stretches W–O antisymmetrically"}, {"frequency_cm-1": 570, "symmetry": "B3", "area_percent_of_strongest": 1, "kinetic_energy_and_motion": "O 100%; stretches W–O antisymmetrically"}, {"frequency_cm-1": 572, "symmetry": "A", "area_percent_of_strongest": 7, "kinetic_energy_and_motion": "O 94%; stretches W–O antisymmetrically"}, {"frequency_cm-1": 578, "symmetry": "B2", "area_percent_of_strongest": 8, "kinetic_energy_and_motion": "O 99%; bends WO₆ groups"}, {"frequency_cm-1": 578, "symmetry": "B1", "area_percent_of_strongest": 3, "kinetic_energy_and_motion": "O 99%; stretches Nd–O"}, {"frequency_cm-1": 587, "symmetry": "A", "area_percent_of_strongest": 9, "kinetic_energy_and_motion": "O 98%; stretches Nd–O"}, {"frequency_cm-1": 603, "symmetry": "B1", "area_percent_of_strongest": "<1", "kinetic_energy_and_motion": "O 97%; stretches W–O antisymmetrically"}, {"frequency_cm-1": 608, "symmetry": "B2", "area_percent_of_strongest": 1, "kinetic_energy_and_motion": "O 95%; stretches W–O antisymmetrically"}, {"frequency_cm-1": 612, "symmetry": "B3", "area_percent_of_strongest": 1, "kinetic_energy_and_motion": "O 97%; stretches W–O antisymmetrically"}, {"frequency_cm-1": 615, "symmetry": "A", "area_percent_of_strongest": 3, "kinetic_energy_and_motion": "O 97%; stretches W–O antisymmetrically"}, {"frequency_cm-1": 620, "symmetry": "B2", "area_percent_of_strongest": 3, "kinetic_energy_and_motion": "O 98%; stretches W–O antisymmetrically"}, {"frequency_cm-1": 631, "symmetry": "B1", "area_percent_of_strongest": 6, "kinetic_energy_and_motion": "O 95%; stretches W–O antisymmetrically"}, {"frequency_cm-1": 664, "symmetry": "A", "area_percent_of_strongest": "<1", "kinetic_energy_and_motion": "O 96%; stretches W–O antisymmetrically"}, {"frequency_cm-1": 665, "symmetry": "B2", "area_percent_of_strongest": 8, "kinetic_energy_and_motion": "O 94%; stretches W–O antisymmetrically"}, {"frequency_cm-1": 686, "symmetry": "B1", "area_percent_of_strongest": "<1", "kinetic_energy_and_motion": "O 96%; stretches W–O antisymmetrically"}, {"frequency_cm-1": 700, "symmetry": "B3", "area_percent_of_strongest": "<1", "kinetic_energy_and_motion": "O 90%; stretches W–O antisymmetrically"}, {"frequency_cm-1": 729, "symmetry": "B3", "area_percent_of_strongest": 2, "kinetic_energy_and_motion": "O 94%; stretches W–O"}, {"frequency_cm-1": 815, "symmetry": "B1", "area_percent_of_strongest": "<1", "kinetic_energy_and_motion": "O 99%; stretches W–O symmetrically"}, {"frequency_cm-1": 818, "symmetry": "A", "area_percent_of_strongest": 100, "kinetic_energy_and_motion": "O 100%; stretches W–O symmetrically"}, {"frequency_cm-1": 823, "symmetry": "B2", "area_percent_of_strongest": "<1", "kinetic_energy_and_motion": "O 99%; stretches W–O symmetrically"}, {"frequency_cm-1": 830, "symmetry": "B3", "area_percent_of_strongest": "<1", "kinetic_energy_and_motion": "O 98%; stretches W–O"}], "optical_modes_by_where_symmetry_allows_them": {"Raman": "27A", "Raman and infrared": "26B1 + 26B2 + 26B3"}, "mean_electronic_permittivity": 4.36}, "ground_state": {"method": "r²SCAN", "program": "our DFT code", "energy_above_hull_meV_per_atom": 0, "magnetic_order_without_4f_moments": "none"}, "notes_on_the_results": {"notes": ["In the vibration at 818 cm⁻¹, with the largest move of an atom taken as 0.1 Å, the first-order changes of length include +0.05 to +0.10 Å for W–O (1.85 to 2.01 Å long, and changing most at 1.85) and −0.09 to 0.00 Å for Nd–O (2.33 to 2.63 Å long, and changing most at 2.42).", "For the three strongest lines, the sites with at least 15% of the kinetic energy are: O2 (35%) and O3 (17%) in the A line at 818 cm⁻¹; O3 (35%), O6 (33%) and O1 (24%) in the A line at 537 cm⁻¹; O1 (43%) and O4 (28%) in the A line at 485 cm⁻¹. An element's sites are numbered in the structure's order."]}, "run_times": {"this_property": ["Our DFT code, r²SCAN DFPT Γ-point phonons, permittivity and Born charges with their ground state (36 atoms, 24 k-points, 96-point k-mesh for the field's response in a reduced basis): 53 min on 16 vCPUs (Intel Xeon).", "Our DFT code, r²SCAN DFPT Raman tensors and χ⁽²⁾ with their ground state (36 atoms, 12 k-points, 96-point k-mesh for the field's response in a reduced basis): 37 min on 16 vCPUs (Intel Xeon).", "Together these used 24 vCPU-hours."]}}